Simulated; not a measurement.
{"material": "amorphous SiO₂/largely crystalline HfO₂ with an oxide layer of 75% Zr and 25% Y", "family": "dipole layers between amorphous silica and largely crystalline hafnia", "design": {"dopant": "Y", "codopant": "Zr", "share": 75}, "added_cations_1e14_per_cm2": {"Y": 1.81, "Zr": 5.44}, "method": "Learned potentials made this structure. NEP89 quenched the two films, and PET-MAD relaxed them, and then, with every mass set to 25 u, melted the middle of the stack at 5000 K, held it at 3200 K for 4.5 ps, cooled it to 1400 K in 9 ps and then to 100 K, and relaxed it. r²SCAN at 500 eV (PAW, Γ point, dipole correction) then relaxed it for up to 12 steps, towards 0.12 eV/Å. Atoms tagged 0 stayed where the potentials put them, and those tagged 2 moved as one body. The undoped stacks' and crystalline oxides' values were calculated beforehand in the DFT code, with the same PAW files. A threshold shift is the vacuum step of a blank, which is the same stack with a layer of HfO₂, less this stack's.", "check_against_measurements": "This method missed its check: for six elements, differences between mean shifts were 0.32 V off, where 0.25 was allowed and predicting no change gives 0.44. That supports a large change's direction, and not its size. The other quantities are unchecked. Measured with Y alone, in other stacks: −0.14 V for 0.1 nm of its oxide, and −0.22 V for 0.7 nm (Zheng et al., IEEE Transactions on Electron Devices, 2022). No measured shift was compared for Zr.", "limits": "There is no silicon channel, gate metal or fixed charge, and the layer was put at the interface by hand. The potentials have no explicit long-range electrostatics. PET-MAD's energies favour large dipoles more than r²SCAN's do, so it probably exaggerates differences between layers. The slab's free faces can set its gap. The melt's height is fixed by an assumed volume for each oxide, which the added thickness mostly repeats.", "note": "This is one small glass. Its step scatters from glass to glass by 0.6 to 1.2 V, depending on the layer, so only the mean of many is a prediction. A state's shares are as the DFT code divides it among the atoms, and another division would give other shares.", "zero_of_the_shifts": "The blank only adds HfO₂ to HfO₂, which should shift nothing, yet its vacuum step lies 0.26 ± 0.05 V from that of the stack with no layer, for an unknown cause. So the zero of these shifts is unsure by about that much, and those from the blank were mostly more negative than the measured ones. This layer's mean shift is negative from the blank and positive from the stack with no layer, so the calculation doesn't show which way it moves a threshold.", "threshold_shift_of_all_cells_V": {"mean": -0.12, "standard_error": 0.061, "cells": 127, "mean_from_the_stack_with_no_layer": 0.141}, "r2SCAN": {"vacuum_step_hafnia_less_silica_eV": -1.115, "slab_gap_eV": 3.938, "highest_filled_state_shares": {"O": 0.95, "Si": 0.0, "Hf": 0.05, "Zr": 0.0, "Y": 0.0}, "lowest_empty_state_shares": {"O": 0.41, "Si": 0.0, "Hf": 0.53, "Zr": 0.06, "Y": 0.0}, "threshold_shift_V": -0.281, "largest_force_left_eV_per_angstrom": 0.088, "dopants": {"Y": {"effective_coordination_number": 4.94, "oxygen_bond_angstrom": 2.253, "share_of_its_oxygens_on_Si": 0.56, "share_of_its_oxygens_on_Hf": 0.0}, "Zr": {"effective_coordination_number": 4.73, "oxygen_bond_angstrom": 2.05, "share_of_its_oxygens_on_Si": 0.29, "share_of_its_oxygens_on_Hf": 0.54}}, "Si_O_Si_bridges": 42, "oxygens_on_one_Si": 12, "O_O_bonds": 0}, "structure_from_the_learned_potentials": {"cell_angstrom": [10.5, 10.5, 29.0], "elements": "O O Si O Si O O O O O Si Si O O O O O O O Si O O Si O O O O O Si O O O O Si O Si O Si O O Si O O O Si O O O Si O Si Si Si Si Si O O O O O O O O O Si Si Si Si O Si O Si O O O Hf O O O O O O O Hf Hf O O O O O Hf Hf O O O O O O Hf Hf O O Hf O Hf O O Hf Hf O Hf Hf O O Hf O Hf O O Hf O O O O O O Hf O Hf O O Hf O O O Hf O Hf Hf O O Hf Hf O O O O O Zr O Zr O O O O O O Zr Y O O O O Zr Y Zr Zr", "tags": "11101100100001111100010011001010101110101001101101000000001100000111111121221212111222211121221111211111122112211222122221212222112211121122211211111111111111111111111", "positions_angstrom": [[2.202, 3.472, 11.821], [10.14, 4.619, 9.256], [1.114, 0.653, 9.0], [2.556, 7.418, 8.558], [2.38, 1.924, 11.433], [6.801, 1.85, 14.653], [2.048, 0.667, 7.731], [3.734, 3.728, 5.798], [1.202, 9.655, 9.656], [0.396, 8.59, 7.514], [4.088, 7.032, 8.208], [5.14, 9.681, 6.679], [4.251, 5.845, 7.12], [3.947, 1.498, 11.399], [5.313, 9.104, 15.878], [1.789, 0.808, 12.456], [0.161, 7.241, 9.719], [0.487, 5.436, 11.586], [7.866, 5.01, 7.409], [4.957, 4.532, 6.482], [5.914, 10.472, 7.88], [8.129, 10.496, 9.296], [1.022, 4.642, 8.371], [4.654, 8.32, 7.418], [9.138, 2.05, 10.535], [6.309, 8.903, 10.013], [7.579, 8.41, 7.709], [7.849, 2.363, 8.148], [10.031, 2.2, 14.659], [9.134, 9.117, 5.637], [7.563, 3.356, 12.076], [1.551, 3.405, 7.459], [6.923, 4.258, 9.774], [1.189, 8.236, 8.862], [7.126, 7.601, 13.828], [10.057, 5.862, 10.342], [5.248, 7.773, 12.149], [7.139, 3.821, 8.228], [2.913, 5.945, 12.108], [9.204, 5.132, 5.266], [2.001, 4.952, 11.231], [6.347, 9.361, 5.603], [3.873, 10.435, 6.006], [2.141, 4.934, 9.565], [5.996, 6.73, 13.137], [7.524, 7.031, 5.522], [6.303, 5.449, 12.175], [10.199, 1.123, 8.374], [2.306, 0.413, 6.148], [1.611, 1.771, 10.021], [7.704, 5.474, 5.86], [7.001, 9.549, 8.704], [0.225, 5.644, 5.653], [2.143, 3.384, 5.918], [7.676, 8.526, 6.084], [5.615, 3.677, 7.699], [6.231, 4.824, 5.453], [2.024, 1.841, 5.414], [4.801, 6.866, 9.642], [6.638, 4.518, 15.357], [0.423, 7.21, 5.197], [0.58, 5.734, 7.247], [1.295, 9.807, 5.482], [1.266, 4.502, 5.089], [0.193, 8.676, 5.922], [4.991, 8.181, 10.615], [7.394, 4.768, 11.217], [8.8, 1.43, 9.078], [8.562, 5.857, 10.961], [8.559, 2.019, 12.035], [10.198, 8.081, 17.835], [7.201, 3.046, 15.624], [9.229, 6.896, 22.077], [4.044, 3.844, 16.385], [7.48, 9.648, 23.85], [5.732, 8.359, 23.471], [3.773, 0.264, 20.215], [2.234, 4.376, 21.887], [2.37, 9.734, 18.124], [3.984, 1.966, 23.909], [2.848, 0.366, 15.091], [5.938, 1.979, 19.471], [8.918, 3.051, 15.655], [9.236, 3.117, 23.475], [0.481, 0.532, 22.376], [5.738, 4.367, 21.89], [0.485, 1.966, 23.904], [3.85, 2.785, 13.99], [0.759, 0.167, 20.076], [3.065, 3.099, 19.4], [9.23, 8.36, 23.469], [9.358, 9.626, 19.757], [3.977, 9.65, 23.845], [7.481, 7.208, 23.897], [3.695, 1.452, 17.401], [10.024, 0.666, 15.105], [4.0, 5.933, 20.315], [6.508, 0.019, 17.976], [7.481, 5.777, 22.37], [7.768, 1.689, 18.574], [5.24, 8.436, 19.13], [6.341, 6.757, 17.379], [5.656, 10.277, 19.797], [9.128, 3.095, 18.573], [2.249, 1.236, 18.881], [3.979, 7.21, 23.896], [3.982, 4.405, 23.842], [1.993, 8.766, 19.874], [2.288, 5.05, 19.623], [0.477, 9.651, 23.841], [3.98, 5.779, 22.37], [10.42, 3.671, 17.216], [7.579, 5.885, 20.105], [7.486, 1.964, 23.912], [3.982, 0.532, 22.383], [0.483, 4.406, 23.838], [5.781, 6.477, 19.435], [5.735, 9.618, 21.892], [2.232, 6.898, 22.073], [5.736, 3.114, 23.477], [2.234, 1.646, 22.088], [7.691, 0.348, 20.272], [5.731, 6.892, 22.08], [2.184, 7.054, 18.805], [2.229, 9.622, 21.887], [9.234, 4.371, 21.887], [2.234, 3.118, 23.473], [5.735, 1.643, 22.095], [1.181, 6.725, 16.926], [2.961, 8.513, 13.919], [9.232, 1.646, 22.091], [7.483, 0.529, 22.384], [0.422, 5.509, 20.212], [0.152, 8.112, 20.261], [3.355, 6.904, 16.217], [2.23, 8.362, 23.466], [3.71, 9.14, 10.798], [4.77, 2.976, 18.204], [0.481, 5.781, 22.365], [7.486, 4.404, 23.845], [9.226, 9.621, 21.89], [9.391, 6.578, 19.291], [5.106, 5.553, 16.224], [0.482, 7.21, 23.892], [1.638, 4.734, 17.71], [5.114, 4.941, 18.312], [4.861, 6.18, 14.22], [0.836, 3.003, 15.21], [6.765, 8.711, 17.176], [5.113, 0.046, 13.296], [3.368, 10.058, 12.569], [8.022, 8.262, 19.143], [6.702, 2.679, 17.144], [1.002, 2.005, 17.622], [1.192, 5.974, 15.049], [9.238, 0.254, 18.054], [9.723, 2.387, 13.101], [2.767, 6.559, 14.03], [6.98, 9.794, 13.994], [9.816, 5.647, 17.547], [8.237, 9.153, 15.858], [1.224, 8.612, 15.935], [7.656, 0.757, 12.391], [3.244, 9.234, 16.047], [5.512, 2.164, 12.83], [2.853, 2.341, 15.52], [10.068, 9.672, 16.468]]}, "structure_after_r2SCAN": {"cell_angstrom": [10.5, 10.5, 29.0], "elements": "O O Si O Si O O O O O Si Si O O O O O O O Si O O Si O O O O O Si O O O O Si O Si O Si O O Si O O O Si O O O Si O Si Si Si Si Si O O O O O O O O O Si Si Si Si O Si O Si O O O Hf O O O O O O O Hf Hf O O O O O Hf Hf O O O O O O Hf Hf O O Hf O Hf O O Hf Hf O Hf Hf O O Hf O Hf O O Hf O O O O O O Hf O Hf O O Hf O O O Hf O Hf Hf O O Hf Hf O O O O O Zr O Zr O O O O O O Zr Y O O O O Zr Y Zr Zr", "tags": "11101100100001111100010011001010101110101001101101000000001100000111111121221212111222211121221111211111122112211222122221212222112211121122211211111111111111111111111", "positions_angstrom": [[2.389, 3.457, 11.784], [10.165, 4.604, 9.273], [1.152, 0.647, 9.024], [2.556, 7.418, 8.558], [2.577, 1.899, 11.432], [7.16, 1.911, 14.62], [2.048, 0.667, 7.731], [3.734, 3.728, 5.798], [1.215, 9.646, 9.663], [0.396, 8.59, 7.514], [4.088, 7.032, 8.208], [5.14, 9.681, 6.679], [4.251, 5.845, 7.12], [4.152, 1.492, 11.399], [5.803, 9.089, 15.872], [2.029, 0.819, 12.519], [0.205, 7.233, 9.739], [0.59, 5.383, 11.584], [7.866, 5.01, 7.409], [4.957, 4.532, 6.482], [5.914, 10.472, 7.88], [8.128, 10.514, 9.289], [1.022, 4.642, 8.371], [4.654, 8.32, 7.418], [9.271, 2.061, 10.479], [6.331, 8.892, 10.013], [7.579, 8.41, 7.709], [7.849, 2.363, 8.148], [10.446, 2.195, 14.582], [9.134, 9.117, 5.637], [7.833, 3.365, 12.083], [1.551, 3.405, 7.459], [6.993, 4.228, 9.792], [1.189, 8.236, 8.862], [7.406, 7.656, 13.636], [10.148, 5.848, 10.363], [5.343, 7.661, 12.124], [7.139, 3.821, 8.228], [3.035, 5.936, 12.069], [9.204, 5.132, 5.266], [2.111, 4.927, 11.216], [6.347, 9.361, 5.603], [3.873, 10.435, 6.006], [2.169, 4.93, 9.542], [6.251, 6.73, 13.075], [7.524, 7.031, 5.522], [6.464, 5.388, 12.18], [10.24, 1.113, 8.369], [2.306, 0.413, 6.148], [1.731, 1.711, 10.061], [7.704, 5.474, 5.86], [7.001, 9.549, 8.704], [0.225, 5.644, 5.653], [2.143, 3.384, 5.918], [7.676, 8.526, 6.084], [5.615, 3.677, 7.699], [6.231, 4.824, 5.453], [2.024, 1.841, 5.414], [4.812, 6.859, 9.633], [7.101, 4.567, 15.371], [0.423, 7.21, 5.197], [0.58, 5.734, 7.247], [1.295, 9.807, 5.482], [1.266, 4.502, 5.089], [0.193, 8.676, 5.922], [5.031, 8.15, 10.628], [7.546, 4.738, 11.206], [8.834, 1.431, 9.056], [8.657, 5.878, 10.964], [8.843, 2.039, 12.026], [10.731, 8.121, 17.876], [7.662, 3.081, 15.576], [9.863, 6.831, 22.043], [4.564, 3.79, 16.357], [8.114, 9.584, 23.816], [6.366, 8.295, 23.437], [4.383, 0.223, 20.169], [2.868, 4.311, 21.853], [2.978, 9.676, 18.08], [4.617, 1.901, 23.875], [3.288, 0.336, 15.065], [6.529, 1.942, 19.434], [9.369, 3.069, 15.575], [9.87, 3.052, 23.441], [1.115, 0.467, 22.342], [6.371, 4.303, 21.856], [1.119, 1.901, 23.87], [4.188, 2.762, 13.956], [1.379, 0.122, 20.023], [3.646, 3.032, 19.359], [9.864, 8.296, 23.435], [9.96, 9.566, 19.697], [4.611, 9.585, 23.811], [8.115, 7.143, 23.863], [4.287, 1.382, 17.362], [10.405, 0.661, 15.045], [4.601, 5.935, 20.297], [7.124, -0.017, 17.954], [8.115, 5.712, 22.337], [8.36, 1.674, 18.536], [5.86, 8.406, 19.103], [6.86, 6.693, 17.366], [6.28, 10.261, 19.777], [9.75, 3.054, 18.485], [2.835, 1.194, 18.833], [4.612, 7.145, 23.863], [4.615, 4.34, 23.808], [2.601, 8.724, 19.855], [2.91, 5.007, 19.574], [1.111, 9.586, 23.807], [4.614, 5.714, 22.337], [10.996, 3.679, 17.127], [8.172, 5.81, 20.081], [8.119, 1.899, 23.878], [4.616, 0.467, 22.349], [1.117, 4.342, 23.804], [6.375, 6.436, 19.415], [6.369, 9.554, 21.858], [2.866, 6.834, 22.039], [6.37, 3.049, 23.443], [2.868, 1.581, 22.054], [8.324, 0.334, 20.234], [6.365, 6.828, 22.046], [2.764, 7.015, 18.796], [2.863, 9.557, 21.853], [9.868, 4.306, 21.853], [2.868, 3.053, 23.439], [6.368, 1.578, 22.061], [1.7, 6.742, 16.955], [3.361, 8.483, 13.952], [9.866, 1.582, 22.057], [8.117, 0.464, 22.35], [1.053, 5.457, 20.185], [0.767, 8.072, 20.259], [3.818, 6.928, 16.242], [2.864, 8.297, 23.432], [3.783, 9.129, 10.891], [5.349, 2.921, 18.152], [1.114, 5.716, 22.331], [8.12, 4.34, 23.811], [9.859, 9.557, 21.856], [9.982, 6.533, 19.334], [5.542, 5.541, 16.237], [1.116, 7.146, 23.859], [2.196, 4.717, 17.682], [5.581, 4.91, 18.305], [5.217, 6.158, 14.238], [1.282, 2.955, 15.126], [7.246, 8.657, 17.169], [5.467, 0.018, 13.253], [3.624, 10.099, 12.667], [8.583, 8.209, 19.19], [7.268, 2.666, 17.117], [1.665, 2.032, 17.513], [1.657, 5.932, 15.097], [9.824, 0.242, 18.004], [10.062, 2.394, 13.033], [3.155, 6.527, 13.986], [7.354, 9.818, 14.004], [10.388, 5.648, 17.57], [8.7, 9.07, 15.829], [1.689, 8.606, 15.93], [7.977, 0.761, 12.399], [3.724, 9.197, 16.043], [5.813, 2.121, 12.776], [3.3, 2.302, 15.552], [10.525, 9.655, 16.4]]}, "run_times": ["melt and quench of 2 cells with the learned potential PET-MAD, 64 runs (167 atoms): 2,131 to 6,857 s each on 4 vCPUs (AMD EPYC, Intel Xeon).", "r²SCAN relaxation, 127 runs (167 atoms): 118 to 1,053 s each on 16 vCPUs (AMD EPYC, Intel Xeon).", "HSE06 single point, 4 runs (167 atoms): 379 to 1,100 s each on 16 vCPUs (AMD EPYC)."]}